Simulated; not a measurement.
{"formula": "C14H13Ag2NO5P2", "space_group": "P-1", "property": "effective masses", "method": {"name": "r²SCAN+rVV10 without spin–orbit coupling or phonons, as the bare bands' conductivity masses, averaged over each edge's carriers at 300 K", "program": "The DFT code and BoltzTraP2 26.3.1", "known_error": "We have no test on bands as narrow as its holes', whose masses depend strongly on the functional, and whose real carriers often hop as small polarons, while in our tests the electrons' masses of 12 semiconductors were 8% off HSE06's."}, "notes": ["A carrier's mass is the harmonic mean over directions.", "The distance to the next band is the least at one k-point, among the states within 0.1 eV of the edge.", "A density-of-states mass gives the effective density of states at 300 K, and can lie under the conductivity mass where a band isn't parabolic.", "Values are capped at 50 mₑ. A heavier mass is only rough, and the interpolation's noise can make it far too light.", "Coordinates of k are in the reciprocal axes of the conventional cell.", "The remaining notes are on the crystal's structure and ground state.", "r²SCAN+rVV10 puts Cu's and Ag's filled d levels too high, so such a compound's gap is typically 0.6 to 1.1 eV too narrow, and can close."], "caution": "Some of these results are doubtful; see the notes after them.", "structure": {"cell": {"a": 5.807, "b": 10.892, "c": 12.771, "alpha": 82.4, "beta": 85.63, "gamma": 85.89}, "sites": [["Ag", "2i", 0.1865, 0.4695, 0.4218], ["Ag", "2i", 0.2566, 0.7054, 0.479], ["C", "2i", 0.0273, 0.3289, 0.1255], ["C", "2i", 0.0689, 0.7058, 0.0484], ["C", "2i", 0.0906, 0.2871, 0.0284], ["C", "2i", 0.1773, 0.0866, 0.7305], ["C", "2i", 0.1997, 0.6243, 0.8536], ["C", "2i", 0.2462, 0.9686, 0.7775], ["C", "2i", 0.2629, 0.1487, 0.4092], ["C", "2i", 0.2612, 0.017, 0.439], ["C", "2i", 0.2928, 0.6564, 0.0287], ["C", "2i", 0.3161, 0.1858, 0.7325], ["C", "2i", 0.3586, 0.6173, 0.9311], ["C", "2i", 0.4086, 0.9521, 0.1701], ["C", "2i", 0.4519, 0.9496, 0.8282], ["C", "2i", 0.4744, 0.8344, 0.2191], ["P", "2i", 0.2217, 0.3356, 0.6692], ["P", "2i", 0.2979, 0.5782, 0.7276], ["O", "2i", 0.0376, 0.6589, 0.3361], ["O", "2i", 0.1234, 0.627, 0.6478], ["O", "2i", 0.2893, 0.4266, 0.7495], ["O", "2i", 0.3594, 0.3654, 0.564], ["O", "2i", 0.4554, 0.3922, 0.2975], ["N", "2i", 0.2587, 0.9113, 0.4634], ["H", "2i", 0.018, 0.7382, 0.124], ["H", "2i", 0.0143, 0.1027, 0.6933], ["H", "2i", 0.1515, 0.3252, 0.1855], ["H", "2i", 0.1037, 0.1848, 0.3724], ["H", "2i", 0.1383, 0.8916, 0.7764], ["H", "2i", 0.2653, 0.2491, 0.0117], ["H", "2i", 0.2775, 0.1949, 0.4792], ["H", "2i", 0.2483, 0.9671, 0.1305], ["H", "2i", 0.3624, 0.7586, 0.2206], ["H", "2i", 0.4101, 0.1718, 0.3537], ["H", "2i", 0.4167, 0.6483, 0.089], ["H", "2i", 0.5025, 0.8576, 0.866], ["H", "2i", 0.5344, 0.5813, 0.9144]], "relaxed_in": "r²SCAN+rVV10", "starting_structure": "a measured one from the Crystallography Open Database"}, "values": {"electron_mass_mₑ": 2.8, "electron_masses_by_direction_mₑ": {"along a": 1.0, "at 7° from b": 18, "at 5° from the normal to the ab plane": 44}, "electron_density_of_states_mass_mₑ": 3.4, "effective_density_of_conduction_states_at_300_K_per_cm3": 1.6e+20, "conduction_bottom_at": "Γ", "distance_to_the_next_conduction_band_eV": 0.6, "hole_mass_mₑ": "over 50", "hole_masses_by_direction_mₑ": {"at 3° from a": "over 50", "at 3° from c": "over 50", "at 3° from the normal to the ac plane": "over 50"}, "hole_density_of_states_mass_mₑ": 15, "effective_density_of_valence_states_at_300_K_per_cm3": 1.4e+21, "valence_top_at": "zone-boundary point k = (0.5, 0, 0.5)", "distance_to_the_next_valence_band_eV": 0.13}, "ground_state": {"method": "r²SCAN+rVV10", "program": "dft", "energy_above_hull_meV_per_atom": 198, "magnetic_order": "none"}, "notes_on_the_results": {"notes": ["Holes, whose edge lies at the zone-boundary point k = (0.5, 0, 0.5): 53 mₑ at 3° from a, 440 at 3° from c and 4100 at 3° from the normal to the ac plane, with a harmonic mean of 140. Their density-of-states mass, with all bands and valleys, is 14.6 mₑ. At the edge's own wavevector, the next band lies 0.29 eV lower. Among the states within 0.1 eV of the edge, that vertical distance falls to about 0.13 eV.", "HSE06 puts the valence top at zone-boundary point k = (0.5, 0.5, 0.5), so the holes' masses may differ from these.", "The remaining notes are on the crystal's structure and ground state.", "The crystal's relaxation moved far from the starting structure.", "Its volume ends 6% smaller than in the measured structure from which it began. The calculation leaves out thermal and zero-point expansion."]}, "run_times": {"this_property": ["r²SCAN+rVV10 single point with band energies, 5 runs (74 atoms, 16 k-points): from 28 s (bands at 42 k-points) to 3.9 min (bands at 320 k-points) on 16 vCPUs (AMD EPYC), summing to 11 min.", "BoltzTraP2, band interpolation and Boltzmann transport (74 atoms, 4 bands, 465 irreducible k-points): 5 s on 4 vCPUs (AMD EPYC).", "Together these used 3.0 vCPU-hours."]}}